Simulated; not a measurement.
{"series": "H that leaves one passivated site, to end in a back bond (at H114, a dangling bond on Si, backed by two Si and one O) in a stack of HfO₂/SiO₂ on Si(001) (model 2), by the charge", "what_changes": "the charge", "about": "These values are gathered from the members' own records, and the series may have further members that aren't given here. A pair of members is compared in the methods that have both. The methods disagree on it if two put it in opposite orders, each by more than any stated margin, and it's otherwise too close to tell if one is within that margin. Signs are counted likewise. A percentage is null where the mean size is within the margin. Agreement between methods doesn't show that they're right.", "quantities": [{"quantity": "the barrier from the start, in eV", "methods_and_checks": [{"for": ["−1"], "about": "Plane-wave PAW DFT, with waves that fade out about a cutoff of 510 eV and end at 561, the one k-point (¼, ¼, ¼) and 0.01 eV of Gaussian smearing. A learned potential proposed each route, and r²SCAN and HSE06 each relaxed its ends and its elastic band, unless a member's note says otherwise. The other hybrids are single points on HSE06's path, and the other functionals on r²SCAN's. Each member has its own lowest route, so the partner atoms can differ, as well as what the series changes. A route has a start and an end. Each is this route's own local minimum, with the reactants or the products side by side, and their lowest form can lie well under it. Against 10 measured activation energies of H₂'s reaction with dangling bonds and of the H's loss, with zero-point terms, HSE06 was 0.35 eV off on average (16% of their size). That missed our marks, but beat predicting no change between like cases. The others' mean misses were: HISS 0.36 eV (17%), r²SCAN 0.39 eV (18%). At the Si and Ge of a channel, its barriers counted from H₂ in the gas were on average 0.33 eV too low (21%), and its energies to free an H atom 0.48 eV too high (18%). Some of the measured barriers count from H₂ dissolved in the oxide, which could move that first error by 0.1 eV (6%) either way. Those are all in Si, SiGe, SiC or SiO₂, and no other material's, passivant's or step's energy was checked. For HfO₂/SiO₂ on Si(001) (model 2), the HSE06 barrier for holes from Si into amorphous SiO₂, as a mean over its interfaces, is 0.63 eV (14%) under the median of 4 laboratories' measurements. For HfO₂/SiO₂ on Si(001) (model 2), the HSE06 barrier for holes from amorphous HfO₂ into amorphous SiO₂, as a mean over its interfaces, is 0.32 eV (32%) under the median of 2 laboratories' measurements. For HfO₂/SiO₂ on Si(001) (model 2), the HSE06 barrier for electrons from the valence edge of Si into amorphous SiO₂, as a mean over its interfaces, is 0.60 eV (14%) under the median of 2 laboratories' measurements. On HfO₂/SiO₂ on Si(001) (model 2): The disorder of so small a cell leaves a built-in field of about 0.6 V/nm in the film, in HSE06, which shifts its levels with depth."}, {"for": ["no added charge"], "about": "Plane-wave PAW DFT, with waves that fade out about a cutoff of 510 eV and end at 561, the one k-point (¼, ¼, ¼) and 0.01 eV of Gaussian smearing. A learned potential proposed each route, and r²SCAN and HSE06 each relaxed its ends and its elastic band, unless a member's note says otherwise. The other hybrids are single points on HSE06's path, and the other functionals on r²SCAN's. Each member has its own lowest route, so the partner atoms can differ, as well as what the series changes. A route has a start and an end. Each is this route's own local minimum, with the reactants or the products side by side, and their lowest form can lie well under it. Against 10 measured activation energies of H₂'s reaction with dangling bonds and of the H's loss, with zero-point terms, HSE06 was 0.35 eV off on average (16% of their size). That missed our marks, but beat predicting no change between like cases. The others' mean misses were: HISS 0.36 eV (17%), r²SCAN 0.39 eV (18%). At the Si and Ge of a channel, its barriers counted from H₂ in the gas were on average 0.33 eV too low (21%), and its energies to free an H atom 0.48 eV too high (18%). Some of the measured barriers count from H₂ dissolved in the oxide, which could move that first error by 0.1 eV (6%) either way. Those are all in Si, SiGe, SiC or SiO₂, and no other material's, passivant's or step's energy was checked. On HfO₂/SiO₂ on Si(001) (model 2): The disorder of so small a cell leaves a built-in field of about 0.6 V/nm in the film, in HSE06, which shifts its levels with depth."}], "members": [{"member": "−1", "note": "It breaks Si4–Si15. It forms Si15–H290. The hybrids' values are single points on r²SCAN's path. In HSE06, HISS and r²SCAN throughout the step a carrier stays in the stack's own bands, or on atoms further from the site, so the reacting atoms have another charge than the cell's, and the energies have no correction.", "HSE06": 2.05, "HISS": 2.27, "r²SCAN": 1.96}, {"member": "no added charge", "note": "It breaks Si4–Si10. It forms Si10–H290.", "HSE06": 2.04, "HISS": 2.26, "r²SCAN": 1.95, "RPBE": 1.81}], "agreement": {"margin": 0.05, "all methods": {"on_each_member's_sign": {"agree": 2, "disagree": 0}, "on_each_pair's_order": {"agree": 0, "disagree": 0, "too_close_to_tell": 1}}, "HISS against HSE06": {"on_each_member's_sign": {"agree": 2, "disagree": 0}, "on_each_pair's_order": {"agree": 0, "disagree": 0, "too_close_to_tell": 1}, "mean_difference": 0.22, "mean_absolute_difference_as_percent_of_the_mean_size": 10.8, "mean_absolute_difference_in_changes_between_members_as_percent_of_their_mean_size": null}, "r²SCAN against HSE06": {"on_each_member's_sign": {"agree": 2, "disagree": 0}, "on_each_pair's_order": {"agree": 0, "disagree": 0, "too_close_to_tell": 1}, "mean_difference": -0.09, "mean_absolute_difference_as_percent_of_the_mean_size": 4.4, "mean_absolute_difference_in_changes_between_members_as_percent_of_their_mean_size": null}}}, {"quantity": "the reverse barrier, in eV", "methods_and_checks": [{"for": ["−1"], "about": "Plane-wave PAW DFT, with waves that fade out about a cutoff of 510 eV and end at 561, the one k-point (¼, ¼, ¼) and 0.01 eV of Gaussian smearing. A learned potential proposed each route, and r²SCAN and HSE06 each relaxed its ends and its elastic band, unless a member's note says otherwise. The other hybrids are single points on HSE06's path, and the other functionals on r²SCAN's. Each member has its own lowest route, so the partner atoms can differ, as well as what the series changes. A route has a start and an end. Each is this route's own local minimum, with the reactants or the products side by side, and their lowest form can lie well under it. Against 10 measured activation energies of H₂'s reaction with dangling bonds and of the H's loss, with zero-point terms, HSE06 was 0.35 eV off on average (16% of their size). That missed our marks, but beat predicting no change between like cases. The others' mean misses were: HISS 0.36 eV (17%), r²SCAN 0.39 eV (18%). At the Si and Ge of a channel, its barriers counted from H₂ in the gas were on average 0.33 eV too low (21%), and its energies to free an H atom 0.48 eV too high (18%). Some of the measured barriers count from H₂ dissolved in the oxide, which could move that first error by 0.1 eV (6%) either way. Those are all in Si, SiGe, SiC or SiO₂, and no other material's, passivant's or step's energy was checked. For HfO₂/SiO₂ on Si(001) (model 2), the HSE06 barrier for holes from Si into amorphous SiO₂, as a mean over its interfaces, is 0.63 eV (14%) under the median of 4 laboratories' measurements. For HfO₂/SiO₂ on Si(001) (model 2), the HSE06 barrier for holes from amorphous HfO₂ into amorphous SiO₂, as a mean over its interfaces, is 0.32 eV (32%) under the median of 2 laboratories' measurements. For HfO₂/SiO₂ on Si(001) (model 2), the HSE06 barrier for electrons from the valence edge of Si into amorphous SiO₂, as a mean over its interfaces, is 0.60 eV (14%) under the median of 2 laboratories' measurements. On HfO₂/SiO₂ on Si(001) (model 2): The disorder of so small a cell leaves a built-in field of about 0.6 V/nm in the film, in HSE06, which shifts its levels with depth."}, {"for": ["no added charge"], "about": "Plane-wave PAW DFT, with waves that fade out about a cutoff of 510 eV and end at 561, the one k-point (¼, ¼, ¼) and 0.01 eV of Gaussian smearing. A learned potential proposed each route, and r²SCAN and HSE06 each relaxed its ends and its elastic band, unless a member's note says otherwise. The other hybrids are single points on HSE06's path, and the other functionals on r²SCAN's. Each member has its own lowest route, so the partner atoms can differ, as well as what the series changes. A route has a start and an end. Each is this route's own local minimum, with the reactants or the products side by side, and their lowest form can lie well under it. Against 10 measured activation energies of H₂'s reaction with dangling bonds and of the H's loss, with zero-point terms, HSE06 was 0.35 eV off on average (16% of their size). That missed our marks, but beat predicting no change between like cases. The others' mean misses were: HISS 0.36 eV (17%), r²SCAN 0.39 eV (18%). At the Si and Ge of a channel, its barriers counted from H₂ in the gas were on average 0.33 eV too low (21%), and its energies to free an H atom 0.48 eV too high (18%). Some of the measured barriers count from H₂ dissolved in the oxide, which could move that first error by 0.1 eV (6%) either way. Those are all in Si, SiGe, SiC or SiO₂, and no other material's, passivant's or step's energy was checked. On HfO₂/SiO₂ on Si(001) (model 2): The disorder of so small a cell leaves a built-in field of about 0.6 V/nm in the film, in HSE06, which shifts its levels with depth."}], "members": [{"member": "−1", "note": "It breaks Si4–Si15. It forms Si15–H290. The hybrids' values are single points on r²SCAN's path. In HSE06, HISS and r²SCAN throughout the step a carrier stays in the stack's own bands, or on atoms further from the site, so the reacting atoms have another charge than the cell's, and the energies have no correction.", "HSE06": 0.13, "HISS": 0.18, "r²SCAN": 0.1}, {"member": "no added charge", "note": "It breaks Si4–Si10. It forms Si10–H290.", "HSE06": 0.11, "HISS": 0.16, "r²SCAN": 0.09, "RPBE": 0.08}], "agreement": {"margin": 0.05, "all methods": {"on_each_member's_sign": {"agree": 2, "disagree": 0}, "on_each_pair's_order": {"agree": 0, "disagree": 0, "too_close_to_tell": 1}}, "HISS against HSE06": {"on_each_member's_sign": {"agree": 2, "disagree": 0}, "on_each_pair's_order": {"agree": 0, "disagree": 0, "too_close_to_tell": 1}, "mean_difference": 0.05, "mean_absolute_difference_as_percent_of_the_mean_size": 41.7, "mean_absolute_difference_in_changes_between_members_as_percent_of_their_mean_size": null}, "r²SCAN against HSE06": {"on_each_member's_sign": {"agree": 2, "disagree": 0}, "on_each_pair's_order": {"agree": 0, "disagree": 0, "too_close_to_tell": 1}, "mean_difference": -0.025, "mean_absolute_difference_as_percent_of_the_mean_size": 20.8, "mean_absolute_difference_in_changes_between_members_as_percent_of_their_mean_size": null}}}, {"quantity": "the reaction energy, in eV", "methods_and_checks": [{"for": ["−1"], "about": "Plane-wave PAW DFT, with waves that fade out about a cutoff of 510 eV and end at 561, the one k-point (¼, ¼, ¼) and 0.01 eV of Gaussian smearing. A learned potential proposed each route, and r²SCAN and HSE06 each relaxed its ends and its elastic band, unless a member's note says otherwise. The other hybrids are single points on HSE06's path, and the other functionals on r²SCAN's. Each member has its own lowest route, so the partner atoms can differ, as well as what the series changes. A route has a start and an end. Each is this route's own local minimum, with the reactants or the products side by side, and their lowest form can lie well under it. Against 10 measured activation energies of H₂'s reaction with dangling bonds and of the H's loss, with zero-point terms, HSE06 was 0.35 eV off on average (16% of their size). That missed our marks, but beat predicting no change between like cases. The others' mean misses were: HISS 0.36 eV (17%), r²SCAN 0.39 eV (18%). At the Si and Ge of a channel, its barriers counted from H₂ in the gas were on average 0.33 eV too low (21%), and its energies to free an H atom 0.48 eV too high (18%). Some of the measured barriers count from H₂ dissolved in the oxide, which could move that first error by 0.1 eV (6%) either way. Those are all in Si, SiGe, SiC or SiO₂, and no other material's, passivant's or step's energy was checked. For HfO₂/SiO₂ on Si(001) (model 2), the HSE06 barrier for holes from Si into amorphous SiO₂, as a mean over its interfaces, is 0.63 eV (14%) under the median of 4 laboratories' measurements. For HfO₂/SiO₂ on Si(001) (model 2), the HSE06 barrier for holes from amorphous HfO₂ into amorphous SiO₂, as a mean over its interfaces, is 0.32 eV (32%) under the median of 2 laboratories' measurements. For HfO₂/SiO₂ on Si(001) (model 2), the HSE06 barrier for electrons from the valence edge of Si into amorphous SiO₂, as a mean over its interfaces, is 0.60 eV (14%) under the median of 2 laboratories' measurements. On HfO₂/SiO₂ on Si(001) (model 2): The disorder of so small a cell leaves a built-in field of about 0.6 V/nm in the film, in HSE06, which shifts its levels with depth."}, {"for": ["no added charge"], "about": "Plane-wave PAW DFT, with waves that fade out about a cutoff of 510 eV and end at 561, the one k-point (¼, ¼, ¼) and 0.01 eV of Gaussian smearing. A learned potential proposed each route, and r²SCAN and HSE06 each relaxed its ends and its elastic band, unless a member's note says otherwise. The other hybrids are single points on HSE06's path, and the other functionals on r²SCAN's. Each member has its own lowest route, so the partner atoms can differ, as well as what the series changes. A route has a start and an end. Each is this route's own local minimum, with the reactants or the products side by side, and their lowest form can lie well under it. Against 10 measured activation energies of H₂'s reaction with dangling bonds and of the H's loss, with zero-point terms, HSE06 was 0.35 eV off on average (16% of their size). That missed our marks, but beat predicting no change between like cases. The others' mean misses were: HISS 0.36 eV (17%), r²SCAN 0.39 eV (18%). At the Si and Ge of a channel, its barriers counted from H₂ in the gas were on average 0.33 eV too low (21%), and its energies to free an H atom 0.48 eV too high (18%). Some of the measured barriers count from H₂ dissolved in the oxide, which could move that first error by 0.1 eV (6%) either way. Those are all in Si, SiGe, SiC or SiO₂, and no other material's, passivant's or step's energy was checked. On HfO₂/SiO₂ on Si(001) (model 2): The disorder of so small a cell leaves a built-in field of about 0.6 V/nm in the film, in HSE06, which shifts its levels with depth."}], "members": [{"member": "−1", "note": "It breaks Si4–Si15. It forms Si15–H290. The hybrids' values are single points on r²SCAN's path. In HSE06, HISS and r²SCAN throughout the step a carrier stays in the stack's own bands, or on atoms further from the site, so the reacting atoms have another charge than the cell's, and the energies have no correction.", "HSE06": 1.92, "HISS": 2.08, "r²SCAN": 1.86}, {"member": "no added charge", "note": "It breaks Si4–Si10. It forms Si10–H290.", "HSE06": 1.93, "HISS": 2.1, "r²SCAN": 1.87, "RPBE": 1.74}], "agreement": {"margin": 0.05, "all methods": {"on_each_member's_sign": {"agree": 2, "disagree": 0}, "on_each_pair's_order": {"agree": 0, "disagree": 0, "too_close_to_tell": 1}}, "HISS against HSE06": {"on_each_member's_sign": {"agree": 2, "disagree": 0}, "on_each_pair's_order": {"agree": 0, "disagree": 0, "too_close_to_tell": 1}, "mean_difference": 0.165, "mean_absolute_difference_as_percent_of_the_mean_size": 8.6, "mean_absolute_difference_in_changes_between_members_as_percent_of_their_mean_size": null}, "r²SCAN against HSE06": {"on_each_member's_sign": {"agree": 2, "disagree": 0}, "on_each_pair's_order": {"agree": 0, "disagree": 0, "too_close_to_tell": 1}, "mean_difference": -0.06, "mean_absolute_difference_as_percent_of_the_mean_size": 3.1, "mean_absolute_difference_in_changes_between_members_as_percent_of_their_mean_size": null}}}]}